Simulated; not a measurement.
{"formula": "La6PdZn5", "space_group": "Cmmm", "property": "Bader charges", "method": {"name": "r²SCAN, with Bader's analysis of the density", "program": "our DFT code", "known_error": "In our tests on over 100 crystals, our DFT code's and VASP's mean charges of an element differed by 0.01 e in the median, and by about 0.3 e at most, in perchlorates, where our DFT code's match a calculation with all the electrons."}, "notes": ["Sites are numbered by element in the order of the structure's list, and are given only where an element's atoms differ by 0.05 e or more.", "A Bader charge is not an oxidation state: in a salt it's usually smaller, and in an alloy it also counts how the atoms share the space.", "Our own script averages the atoms' charges, and gives any maximum of the density on a bond between two like atoms of a non-metal or metalloid to those atoms.", "Electrons between the atoms, as in an electride, count as an atom's unless the density has a maximum there."], "values": {"mean_charges_e": {"La": 1.18, "Pd": -1.62, "Zn": -1.09}, "charges_of_unlike_sites_e": {"Zn1": -1.14, "Zn2": -1.06, "Zn3": -1.11}, "mean_basin_volumes_Å3": {"La": 25.1, "Pd": 30.1, "Zn": 26.7}}, "structure": {"cell": {"a": 5.298, "b": 15.905, "c": 7.452}, "sites": [["La", "4k", 0, 0, 0.2452], ["La", "8n", 0, 0.3372, 0.2493], ["Pd", "2b", 0.5, 0, 0], ["Zn", "2c", 0.5, 0, 0.5], ["Zn", "4i", 0, 0.1759, 0], ["Zn", "4j", 0, 0.1716, 0.5]], "relaxed_in": "r²SCAN", "starting_structure": "a calculated one from the Alexandria database"}, "ground_state": {"method": "r²SCAN", "program": "our DFT code", "energy_above_hull_meV_per_atom": 18, "magnetic_order": "none"}, "run_times": {"this_property": ["Our DFT code, r²SCAN single point with Bader charges (12 atoms, 320 k-points): 22 s on 16 vCPUs (AMD EPYC)."]}}